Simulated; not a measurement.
{"formula": "Dy3Co2Ge4", "space_group": "C2/m", "property": "magnetic moments under pressure", "method": {"name": "r²SCAN, from cells of slightly less and more volume with the shape and atoms relaxed, at 0 K", "program": "our DFT code", "known_error": "In our tests of r²SCAN on three strongly magnetic metals, the net moment's fall with pressure was within 12% of the measured one in two of them, but three times too small in YFe₂, and in 29 crystals whose d ln m/d ln V was 1 or more, another meta-GGA found no magnetic order in half, and typically differed by a factor of two in the rest; none of those tests used our PAW files with 4f in the core."}, "notes": ["The remaining notes are on the crystal's structure and ground state.", "Dy is calculated as trivalent, with its 4f electrons held in the core, so their moment and levels are left out. Its PAW file is pslibrary's, regenerated with an added f projector that was set by agreement with VASP.", "r²SCAN puts the magnetic metals Cr, Fe and Co too low in energy beside many of their compounds, so one that has been made can seem unstable, most of all where that element is among its competing phases.", "r²SCAN can give a metal moments that are too large, or that the real one lacks, and can choose the wrong order."], "values": {"log_moment_slope_with_log_volume": 2.0, "hydrostatic_bulk_modulus_GPa": 99.6}, "structure": {"cell": {"a": 10.585, "b": 4.15, "c": 8.023, "beta": 107.91}, "sites": [["Dy", "2a", 0, 0, 0], ["Dy", "4i", 0.3746, 0, 0.3088], ["Co", "4i", 0.3109, 0, 0.6335], ["Ge", "4i", 0.0968, 0, 0.4], ["Ge", "4i", 0.2902, 0, 0.9211]], "relaxed_in": "r²SCAN", "starting_structure": "a calculated one from the Materials Project"}, "ground_state": {"method": "r²SCAN", "program": "our DFT code", "energy_above_hull_meV_per_atom": 12, "magnetic_order_without_4f_moments": "antiferromagnetic"}, "notes_on_the_results": {"notes": ["With 2% less and more volume (steps of 0.02 in ln V), and the shape and atoms relaxed, in the same magnetic order, the pressure changes by +2.08 and −1.90 GPa, which is a bulk modulus of 99.6 GPa. Each 1% of volume changes a by 0.40%, b by 0.27% and c by 0.35%, and the angles too.", "The integral of the spin density's size, which is 0.35 μB per atom, changes by −4.09% when squeezed and by +3.89% when stretched, so d ln m/d ln V is 2.00."]}, "run_times": {"this_property": ["Our DFT code, r²SCAN relaxation in a fixed cell, 9 runs (18 atoms, 315 k-points, spin-polarised): from 86 s (2 steps) to 3.2 min (4 steps) on 16 vCPUs (AMD EPYC), summing to 22 min."]}}